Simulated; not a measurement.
{"formula": "CuZrTiO5", "space_group": "P2_12_12_1", "property": "electronic permittivity and Born charges", "method": {"name": "HSE06 perturbation theory, with the ions held, on the structure from r²SCAN, in its magnetic order", "program": "dft", "known_error": "In our tests of HSE06 on 15 magnetic insulators, beside four in which it gave no value or didn't finish, the electronic permittivity was typically 6% from the measured one, and no crystal's mean error was much over 10%, except in two compounds of Eu, whose values were 20 and 51% too high."}, "notes": ["The indices and the reflectance, at normal incidence, hold well below the gap and above the vibrations, and the polarisability is by Clausius and Mossotti's relation. A single permittivity is a mean over directions, and the single index and the reflectance follow from the mean electronic permittivity. The principal indices are listed lowest first, and the birefringence is their spread.", "Tensors have x along a and y in the plane of a and b, and a Born tensor is that of the atom at its site's listed position, with a row for each direction of the field. An element's sites are numbered in the structure's order.", "The structure's stability wasn't tested in HSE06.", "The remaining notes are on the crystal's structure and ground state.", "r²SCAN can choose the wrong magnetic order, or give one to a crystal that really has none."], "caution": "The crystal's structure or ground state is in some doubt; see the notes after the results.", "structure": {"cell": {"a": 3.591, "b": 6.725, "c": 14.679}, "sites": [["Cu", "4a", 0.0011, 0.0911, 0.2544], ["Zr", "4a", 0.0859, 0.1691, 0.9037], ["Ti", "4a", 0.1048, 0.6509, 0.9249], ["O", "4a", 0.0803, 0.3363, 0.1899], ["O", "4a", 0.0904, 0.3835, 0.016], ["O", "4a", 0.1047, 0.8488, 0.0376], ["O", "4a", 0.1152, 0.447, 0.8401], ["O", "4a", 0.1188, 0.8714, 0.851]], "relaxed_in": "r²SCAN", "starting_structure": "a measured one from the Crystallography Open Database"}, "values": {"electronic_permittivity": 4.86, "refractive_index": 2.2, "principal_refractive_indices": [2.141, 2.198, 2.27], "birefringence": 0.129, "reflectance_below_the_gap": 0.141, "electronic_polarisability_Å3_per_formula_unit": 11.9, "electronic_permittivity_tensor": [[4.83, 0, 0], [0, 5.15, 0], [0, 0, 4.58]], "born_charges_e": [{"site": "Cu", "mean": 2.09, "tensor": [[1.77, 0.23, 0.18], [0.35, 1.99, -0.4], [0.43, -0.64, 2.52]]}, {"site": "Zr", "mean": 5.22, "tensor": [[5.52, 0.02, 0.09], [0.01, 5.58, 0.09], [-0.02, 0.15, 4.55]]}, {"site": "Ti", "mean": 5.45, "tensor": [[5.96, 0.07, -0.06], [0.04, 6.0, 0.05], [-0.07, 0.04, 4.4]]}, {"site": "O1", "mean": -2.29, "tensor": [[-2.38, 0.01, 0.18], [0.01, -2.24, 0.01], [0.13, -0.06, -2.24]]}, {"site": "O2", "mean": -2.58, "tensor": [[-2.92, -0.05, 0.05], [0, -2.26, 0.1], [-0.04, 0.15, -2.57]]}, {"site": "O3", "mean": -2.88, "tensor": [[-5.06, 0.02, 0], [0, -1.64, -0.31], [-0.02, -0.38, -1.95]]}, {"site": "O4", "mean": -2.47, "tensor": [[-1.41, -0.04, 0.17], [-0.01, -3.57, -0.65], [0.29, -0.58, -2.42]]}, {"site": "O5", "mean": -2.54, "tensor": [[-1.47, -0.02, 0.16], [-0.02, -3.85, 0.75], [0.29, 0.68, -2.29]]}]}, "ground_state": {"method": "r²SCAN", "program": "dft", "energy_above_hull_meV_per_atom": 28, "magnetic_order": "antiferromagnetic"}, "notes_on_the_results": {"notes": ["The remaining notes are on the crystal's structure and ground state.", "Without a U, the gap in r²SCAN of a compound with moments on an open d shell can be several times too narrow."]}, "run_times": {"this_property": ["HSE06 single point (32 atoms, 12 k-points, spin-polarised): 95 s on 16 vCPUs (AMD EPYC).", "HSE06 DFPT permittivity and Born charges with their ground state (32 atoms, 12 k-points, further k-points of its own for the field's response, spin-polarised): 9.6 min on 32 vCPUs (AMD EPYC).", "Together these used 5.5 vCPU-hours."]}}